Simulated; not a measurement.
{"material": "amorphous Al₂O₃", "defect": "Pt in place of Al", "method": "These results are calculated by density functional theory, in the hybrid HSE06 unless a key names another functional. The film is modelled by 6 periodic cells, with no surface, which were chosen from 8 for a low energy and a wide gap. First the learned potential PET-MAD-S 1.6 quenched them from the melt at about 60 K/ps, with springs to keep hot anions from pairing. r²SCAN then aged each by keeping whichever of over 100 local disturbances lowered it, and r²SCAN+rVV10 relaxed it to zero stress. Plain r²SCAN then relaxed its atoms once more. Each site is a random Al atom of a cell. The film only relaxes about the defect, and isn't melted or annealed with it, so an impurity that was there during growth may be bonded otherwise. Our plane-wave PAW DFT code relaxed each charge at fixed volume and spin, first in r²SCAN (500 eV) from distorted starts and from the neighbouring charges' structures, and then in HSE06 (450 eV) from the best of those, at the k-point (¼, ¼, ¼), with Γ too for the band edges. Spin–orbit coupling and zero-point motion are left out. Charged cells have Kumagai and Oba's correction, and vertical levels that of Gake et al., both in our own code, with the film's dielectric constants from perturbation theory in r²SCAN, at Γ in one to three of its cells.", "known_error": "In our tests, mostly on vacancies, H and main-group guests in oxides and nitrides, a site's thermodynamic level in HSE06 moved by 0.05 eV in VASP at the same structures (root mean square), by 0.2 in a cell four times as large, and by 0.2 with 60% more starts, which moved a mean of six sites by 0.1. Most hardly moved, and a few by 1 eV or more. Those starts moved HSE06's vertical levels by 0.4 eV, and formation energies in both HSE06 and r²SCAN by 0.2, apart from two sites in Si₃N₄. Where we compared them, HSE06's gaps of such cells lay from about 1.5 eV under measured ones (SiO₂ and AlN) to about 1 over (Nb₂O₅), so whether a level near an edge is in a real film's gap isn't settled.", "check_against_measurements": "In HSE06, eleven vertical levels in amorphous oxides were 0.9 eV from measured absorption, photoemission and detrapping energies (root mean square), which misses our bar of 0.6, though an absorption also has the attraction that these leave out. The error in a change was 1.2 eV, against 2.1 for predicting none. HSE06's thermodynamic levels in two silicate glasses failed against redox potentials in melts: under 80% of pairs were in order, and changes were worse than predicting none. A melt compensates each charge and these cells don't, and the errors follow the defect's charge, by about 1 eV for each unit.", "definitions": "A level is the Fermi level at which two relaxed charges are equal in energy, whatever barrier lies between them. A vertical level keeps the atoms of its first charge, and has no attraction between electron and hole. Each method's edges are its own highest filled and lowest empty levels of the same cell with nothing added. They can be tail states, and they and the film's own traps can lie on the miscoordinated atoms that a fast quench leaves. U is the level at which a charge gains an electron less that at which it loses one. It is given only at sites where every carrier is on or beside the defect, and the spin on the Pt changes in both steps with no bond between anions made or broken, so its mean needn't be the difference of the mean levels. A carrier counts as spread if under about half of it lies in a sphere of 15 atoms' volume. So small a cell can't hold a shallow, hydrogen-like state. A state with no unpaired electron is spin-restricted. Each method has its own state of each charge, which is the lowest that it found, except that one with a spread carrier has to be 0.7 eV lower to count, and one with a carrier trapped elsewhere 0.5 eV. Charges that weren't tried can be lower, as the film itself can trap further carriers. A bond is any contact within 0.45 Å of the covalent radii's sum that no third atom bridges at over 80°. Formation energies have the Fermi level at the method's own valence edge, and exchange atoms with fcc Pt and fcc Al. They leave out what the glass itself gained, where undoing the defect shows a gain. If the Pt held all the change, its formal valence would be the charge plus 3. An atom's spin or share is that in its Voronoi cell.", "charges_tried": ["+1", "0", "−1", "−2", "−3"], "site": "5 of 6", "place_angstrom": [3.06, 6.56, 7.48], "bonds_of_the_Al_that_was_there_in_r2scan": "O at 1.78, O at 1.80, O at 1.90, O at 1.90, O at 1.97 Å", "the_host_cells_atoms_by_number_of_bonds_in_r2scan": {"Al": {"4": 24, "5": 18, "6": 2}, "O": {"2": 4, "3": 58, "4": 4}}, "structure_before_relaxing_made_from_the_r2scan_host": {"lattice_angstrom": [[10.76, 0.053, -0.124], [0.053, 10.451, 0.085], [-0.123, 0.085, 10.452]], "positions_angstrom": {"Al1": [5.57, 2.21, 2.63], "Al2": [6.56, 7.58, 10.44], "Al3": [8.26, 2.24, 7.97], "Al4": [1.29, 0.27, 4.81], "Al5": [3.82, 8.8, 1.04], "Al6": [1.55, 2.89, 6.32], "Al7": [9.18, 9.46, 0.87], "Al8": [4.74, 8.93, 8.48], "Al9": [1.46, 7.59, 5.53], "Al10": [5.71, 5.03, 8.74], "Al11": [4.79, 2.95, 6.31], "Al12": [0.52, 2.79, 3.82], "Al13": [7.01, 4.79, 1.19], "Al14": [9.42, 7.19, 7.05], "Al15": [5.37, 8.27, 4.06], "Al16": [2.75, 3.85, 2.06], "Al17": [10.48, 10.25, 8.64], "Al18": [10.44, 5.08, 5.86], "Al19": [2.83, 6.94, 2.74], "Al20": [4.54, 10.47, 5.92], "Al21": [7.46, 10.22, 8.78], "Al22": [10.41, 4.63, 1.31], "Al23": [8.62, 9.51, 6.16], "Al24": [3.4, 6.16, 10.21], "Al25": [3.14, 4.82, 4.74], "Al26": [3.12, 3.59, 9.37], "Al27": [5.78, 2.25, 10.0], "Al28": [2.93, 1.21, 8.31], "Al29": [8.92, 5.18, 9.27], "Al30": [6.13, 7.31, 6.44], "Al31": [8.54, 0.95, 3.16], "Al32": [6.01, 5.14, 3.85], "Al33": [6.32, 10.14, 1.97], "Al34": [1.05, 0.19, 1.58], "Al35": [1.97, 8.87, 8.66], "Al36": [7.49, 4.44, 6.65], "Al37": [0.41, 7.01, 9.93], "Al38": [7.26, 1.35, 5.45], "Al39": [3.32, 0.72, 3.01], "Al40": [8.61, 3.69, 3.66], "Al41": [7.81, 7.52, 2.64], "Al42": [0.09, 2.44, 9.64], "Al43": [0.0, 8.19, 3.4], "O44": [5.49, 1.46, 5.67], "O45": [1.37, 1.04, 3.14], "O46": [6.76, 8.82, 3.2], "O47": [6.01, 1.39, 1.1], "O48": [0.59, 1.65, 5.54], "O49": [2.71, 6.13, 5.79], "O50": [1.42, 7.17, 3.69], "O51": [3.29, 5.27, 3.04], "O52": [8.05, 2.66, 6.27], "O53": [7.42, 4.56, 4.71], "O54": [8.45, 0.11, 4.7], "O55": [7.04, 1.45, 9.08], "O56": [8.14, 3.91, 8.41], "O57": [0.55, 8.76, 9.71], "O58": [2.18, 8.19, 7.05], "O59": [5.66, 6.67, 4.78], "O60": [8.12, 8.06, 0.96], "O61": [2.06, 6.72, 9.09], "O62": [5.58, 8.93, 0.88], "O63": [3.78, 5.03, 8.49], "O64": [10.69, 9.37, 1.88], "O65": [9.83, 6.63, 8.74], "O66": [9.94, 9.14, 7.24], "O67": [5.09, 0.41, 3.1], "O68": [5.96, 3.98, 10.24], "O69": [1.73, 2.61, 9.02], "O70": [7.2, 2.04, 3.66], "O71": [0.63, 9.15, 4.82], "O72": [3.06, 0.19, 4.79], "O73": [4.6, 7.49, 7.51], "O74": [3.69, 2.42, 2.53], "O75": [8.96, 9.92, 9.63], "O76": [0.31, 1.04, 0.32], "O77": [3.44, 9.02, 9.66], "O78": [9.87, 1.58, 8.32], "O79": [6.56, 5.89, 7.41], "O80": [1.49, 0.12, 8.21], "O81": [6.68, 6.2, 2.35], "O82": [2.82, 10.17, 1.64], "O83": [3.09, 4.43, 0.42], "O84": [3.17, 2.38, 6.88], "O85": [5.46, 9.03, 5.64], "O86": [3.96, 8.22, 3.06], "O87": [7.87, 7.94, 6.38], "O88": [8.11, 0.08, 1.75], "O89": [8.69, 4.37, 1.95], "O90": [10.12, 4.03, 10.1], "O91": [0.2, 6.18, 1.0], "O92": [7.58, 5.92, 10.23], "O93": [5.14, 6.53, 10.01], "O94": [4.21, 10.43, 7.67], "O95": [2.98, 7.2, 1.03], "O96": [8.94, 5.47, 6.64], "O97": [10.19, 4.22, 4.36], "O98": [4.72, 4.14, 5.0], "O99": [0.75, 4.2, 7.04], "O100": [7.59, 0.22, 7.0], "O101": [0.03, 6.78, 6.06], "O102": [9.26, 7.51, 3.5], "O103": [5.93, 3.94, 2.46], "O104": [5.82, 3.59, 7.51], "O105": [4.11, 2.1, 9.4], "O106": [0.99, 3.67, 2.22], "O107": [6.44, 8.82, 8.99], "O108": [2.01, 3.51, 4.68], "O109": [9.7, 2.19, 3.15], "Pt110": [3.06, 6.56, 7.48]}}, "gap_in_hse06_ev": 5.31, "gap_in_r2scan_ev": 4.22, "levels": [{"charges": "+1/0", "above_valence_edge_in_hse06_ev": 1.63, "below_conduction_edge_in_hse06_ev": 3.68, "above_valence_edge_in_r2scan_ev": 0.92}, {"charges": "0/−1", "above_valence_edge_in_hse06_ev": 2.21, "below_conduction_edge_in_hse06_ev": 3.11, "above_valence_edge_in_r2scan_ev": 1.37}, {"charges": "−1/−2", "above_valence_edge_in_hse06_ev": 4.0, "below_conduction_edge_in_hse06_ev": 1.32, "above_valence_edge_in_r2scan_ev": 3.09}, {"charges": "−2/−3", "above_valence_edge_in_hse06_ev": 3.62, "below_conduction_edge_in_hse06_ev": 1.69, "above_valence_edge_in_r2scan_ev": 2.8}, {"charges": "−1/−3", "above_valence_edge_in_hse06_ev": 3.81, "below_conduction_edge_in_hse06_ev": 1.5, "above_valence_edge_in_r2scan_ev": 2.94}], "vertical_levels": [{"from_charge": "+1", "to_charge": "0", "above_valence_edge_in_hse06_ev": 3.53, "below_conduction_edge_in_hse06_ev": 1.78}, {"from_charge": "0", "to_charge": "+1", "above_valence_edge_in_hse06_ev": -0.07, "below_conduction_edge_in_hse06_ev": 5.38, "notes_on_hse06": ["Here it lies within the valence band."]}, {"from_charge": "0", "to_charge": "−1", "above_valence_edge_in_hse06_ev": 4.16, "below_conduction_edge_in_hse06_ev": 1.16}, {"from_charge": "−1", "to_charge": "0", "above_valence_edge_in_hse06_ev": 0.31, "below_conduction_edge_in_hse06_ev": 5.0}, {"from_charge": "−1", "to_charge": "−2", "above_valence_edge_in_hse06_ev": 5.95, "below_conduction_edge_in_hse06_ev": -0.64, "notes_on_hse06": ["Here it lies within the conduction band."]}, {"from_charge": "−2", "to_charge": "−1", "above_valence_edge_in_hse06_ev": 1.98, "below_conduction_edge_in_hse06_ev": 3.33}, {"from_charge": "−2", "to_charge": "−3", "above_valence_edge_in_hse06_ev": 5.91, "below_conduction_edge_in_hse06_ev": -0.6, "notes_on_hse06": ["Here it lies within the conduction band."]}, {"from_charge": "−3", "to_charge": "−2", "above_valence_edge_in_hse06_ev": 1.61, "below_conduction_edge_in_hse06_ev": 3.7}], "u_by_charge_in_hse06_ev": {"0": 0.58, "−1": 1.79, "−2": -0.37}, "states_in_hse06": [{"charge": "+1", "unpaired_electrons": 0, "carriers": "on or beside the defect", "lowest_of_the_charges_tried_at_fermi_levels": "below 1.63 eV", "formation_energy_in_r2scan_ev": 7.39, "correction_included_in_hse06_ev": 0.46, "bonds_of_the_added_Pt": "O at 1.98, O at 1.99, O at 2.01, O at 2.02, O at 2.05, O at 2.15 Å", "unpaired_electrons_tried_in_either_method": [0, 2, 4], "starts": {"HSE06": 1, "r²SCAN": 16}, "largest_force_ev_per_angstrom": 0.014, "relaxed_positions_of_atoms_that_moved_over_0.15_angstrom": {"Al4": [1.34, 0.41, 4.89], "Al6": [1.67, 3.06, 6.54], "Al9": [1.48, 7.73, 5.36], "Al11": [4.86, 2.91, 6.45], "Al18": [10.62, 5.3, 5.74], "Al26": [2.97, 3.5, 9.35], "Al27": [5.65, 2.27, 9.87], "Al28": [2.96, 1.08, 8.22], "Al36": [7.71, 4.51, 6.56], "Al43": [0.0, 8.36, 3.35], "O48": [0.69, 1.82, 5.68], "O49": [2.89, 6.41, 5.42], "O50": [1.38, 7.29, 3.56], "O53": [7.57, 4.62, 4.7], "O58": [2.04, 8.12, 7.03], "O61": [2.03, 6.67, 9.24], "O63": [3.73, 4.88, 8.5], "O64": [10.67, 9.54, 1.83], "O69": [1.52, 2.82, 8.59], "O71": [0.69, 9.3, 4.77], "O73": [4.46, 7.41, 7.5], "O76": [0.56, 1.24, 0.31], "O79": [6.46, 5.67, 7.28], "O96": [9.17, 5.46, 6.67], "O98": [4.83, 4.16, 5.18], "O99": [1.27, 4.83, 6.92], "O101": [0.0, 6.97, 5.9], "O102": [9.26, 7.7, 3.46], "O104": [5.63, 3.26, 7.96], "O105": [3.85, 1.98, 9.53], "O108": [2.08, 3.6, 4.8], "Pt110": [2.76, 6.31, 7.4]}}, {"charge": "0", "unpaired_electrons": 1, "carriers": "on or beside the defect", "lowest_of_the_charges_tried_at_fermi_levels": "above 1.63 eV and below 2.21 eV", "formation_energy_in_r2scan_ev": 8.32, "bonds_of_the_added_Pt": "O at 1.98, O at 1.98, O at 2.03, O at 2.09, O at 2.21 Å", "atoms_with_most_spin": [{"atom": "Pt110", "spin": 0.66}, {"atom": "O73", "spin": 0.2, "from_the_added_atom_angstrom": 2.2, "bonds": "Al at 1.72, Al at 1.82, Pt at 2.21 Å"}], "unpaired_electrons_tried_in_either_method": [1, 3], "starts": {"HSE06": 1, "r²SCAN": 12}, "largest_force_ev_per_angstrom": 0.023, "relaxed_positions_of_atoms_that_moved_over_0.15_angstrom": {"O49": [2.84, 6.37, 5.51], "O58": [2.01, 8.14, 7.07], "O61": [2.0, 6.59, 9.35], "O63": [3.79, 4.88, 8.57], "O99": [0.89, 4.33, 6.96], "Pt110": [2.76, 6.38, 7.54]}}, {"charge": "−1", "unpaired_electrons": 0, "carriers": "on or beside the defect", "lowest_of_the_charges_tried_at_fermi_levels": "above 2.21 eV and below 3.81 eV", "formation_energy_in_r2scan_ev": 9.69, "correction_included_in_hse06_ev": 0.01, "bonds_of_the_added_Pt": "O at 1.96, O at 2.02, O at 2.07, O at 2.12 Å", "other_minima": [{"uncorrected_energy_over_this_in_hse06_ev": 1.01, "unpaired_electrons": 2}], "unpaired_electrons_tried_in_either_method": [0, 2], "starts": {"HSE06": 2, "r²SCAN": 14}, "largest_force_ev_per_angstrom": 0.011, "relaxed_positions_of_atoms_that_moved_over_0.15_angstrom": {"Al6": [1.78, 2.99, 6.29], "Al8": [4.58, 8.72, 8.27], "Al9": [1.48, 7.82, 5.5], "Al18": [10.65, 5.25, 5.79], "Al21": [7.33, 10.17, 8.73], "Al26": [3.02, 3.51, 9.49], "Al35": [1.89, 8.71, 8.64], "Al43": [-0.07, 8.33, 3.37], "O48": [0.71, 1.78, 5.6], "O49": [2.7, 6.48, 5.26], "O50": [1.35, 7.39, 3.52], "O58": [2.17, 8.54, 6.93], "O61": [1.87, 6.8, 9.22], "O63": [3.78, 4.91, 8.73], "O64": [10.61, 9.49, 1.84], "O69": [1.63, 2.73, 8.8], "O71": [0.53, 9.31, 4.78], "O73": [4.58, 7.21, 7.34], "O76": [0.38, 1.21, 0.38], "O79": [6.73, 5.86, 7.48], "O83": [2.95, 4.41, 0.47], "O91": [0.03, 6.21, 1.05], "O96": [9.18, 5.38, 6.69], "O99": [1.36, 4.62, 6.8], "O101": [0.05, 6.93, 6.01], "O105": [3.99, 2.02, 9.48], "O107": [6.32, 8.73, 8.86], "O108": [2.17, 3.51, 4.6], "Pt110": [3.1, 5.78, 7.05]}}, {"charge": "−2", "unpaired_electrons": 1, "carriers": "on or beside the defect", "formation_energy_in_r2scan_ev": 12.77, "correction_included_in_hse06_ev": 0.52, "bonds_of_the_added_Pt": "O at 2.00, O at 2.02, O at 2.32 Å", "atoms_with_most_spin": [{"atom": "Pt110", "spin": 0.68}, {"atom": "O99", "spin": 0.11, "from_the_added_atom_angstrom": 2.7, "bonds": "Al at 1.70, Al at 1.73 Å"}, {"atom": "O73", "spin": 0.11, "from_the_added_atom_angstrom": 2.3, "bonds": "Al at 1.71, Al at 1.77, Pt at 2.32 Å"}], "unpaired_electrons_tried_in_either_method": [1, 3], "starts": {"HSE06": 1, "r²SCAN": 14}, "largest_force_ev_per_angstrom": 0.019, "relaxed_positions_of_atoms_that_moved_over_0.15_angstrom": {"Al6": [1.69, 2.96, 6.28], "Al26": [3.1, 3.49, 9.56], "Al35": [1.95, 8.69, 8.63], "O49": [2.74, 6.48, 5.26], "O50": [1.33, 7.3, 3.5], "O58": [2.12, 8.54, 6.91], "O61": [1.93, 6.78, 9.22], "O63": [3.84, 4.87, 8.78], "O80": [1.5, 0.1, 8.36], "O91": [0.03, 6.17, 1.0], "O98": [4.82, 4.06, 4.86], "O99": [0.9, 4.3, 6.95], "Pt110": [3.2, 5.71, 7.05]}}, {"charge": "−3", "unpaired_electrons": 0, "carriers": "on or beside the defect", "lowest_of_the_charges_tried_at_fermi_levels": "above 3.81 eV", "formation_energy_in_r2scan_ev": 15.57, "correction_included_in_hse06_ev": 1.16, "bonds_of_the_added_Pt": "O at 2.03, O at 2.04, Al at 2.62 Å", "other_minima": [{"uncorrected_energy_over_this_in_hse06_ev": 0.26, "unpaired_electrons": 0}], "unpaired_electrons_tried_in_either_method": [0, 2], "starts": {"HSE06": 2, "r²SCAN": 11}, "largest_force_ev_per_angstrom": 0.026, "relaxed_positions_of_atoms_that_moved_over_0.15_angstrom": {"Al1": [5.55, 2.23, 2.48], "Al3": [8.33, 2.37, 8.01], "Al5": [3.84, 8.69, 1.15], "Al6": [1.68, 2.89, 6.22], "Al9": [1.65, 7.73, 5.74], "Al11": [4.73, 2.98, 6.48], "Al18": [10.45, 5.22, 5.52], "Al19": [2.84, 6.88, 2.97], "Al22": [10.32, 4.39, 1.28], "Al25": [3.15, 4.95, 4.92], "Al27": [5.75, 2.36, 9.78], "Al29": [9.02, 5.23, 9.45], "Al35": [1.99, 8.67, 8.8], "Al36": [7.67, 4.52, 6.52], "Al37": [0.28, 6.96, 9.87], "Al40": [8.52, 3.58, 3.58], "Al42": [0.08, 2.26, 9.65], "O47": [6.01, 1.43, 0.94], "O49": [2.75, 6.68, 4.9], "O50": [1.12, 6.92, 2.87], "O51": [3.48, 5.19, 3.12], "O55": [7.17, 1.53, 9.1], "O56": [8.31, 4.09, 8.28], "O58": [2.2, 8.51, 7.11], "O61": [1.93, 6.75, 9.31], "O63": [3.87, 5.02, 8.76], "O65": [9.81, 6.58, 8.54], "O71": [0.9, 9.03, 4.64], "O73": [4.8, 7.54, 7.48], "O76": [0.23, 0.92, 0.37], "O79": [6.49, 5.65, 7.25], "O80": [1.48, 0.05, 8.45], "O84": [3.15, 2.08, 6.82], "O85": [5.49, 9.2, 5.57], "O89": [8.61, 4.23, 1.89], "O90": [10.0, 3.73, 10.13], "O91": [-0.37, 5.88, 0.6], "O95": [3.19, 7.06, 1.19], "O96": [8.98, 5.61, 6.28], "O97": [10.14, 4.2, 4.16], "O98": [4.75, 4.21, 5.19], "O99": [0.59, 4.18, 6.74], "O101": [0.16, 6.85, 5.95], "O102": [9.2, 7.63, 3.61], "O104": [5.62, 3.33, 7.93], "O105": [4.0, 2.04, 9.52], "O107": [6.45, 8.92, 9.1], "Pt110": [2.33, 4.97, 7.41]}}]}